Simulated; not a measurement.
{"formula": "LaMnO4", "space_group": "I4_1/amd", "property": "refractive index and optical absorption", "method": {"name": "r²SCAN+U by independent particles, moved to HSE06's gap, without excitons, local fields, phonons or spin–orbit coupling", "program": "dft", "known_error": "We have no test on magnets, and in our tests on 54 other crystals with direct gaps over 1.2 eV, it missed the refractive index measured below the gap by 3% on average."}, "notes": ["In a magnet one shift for all transitions is crude, and those within an ion's own shell, which colour many such crystals, are missing. r²SCAN+U misplaces the f levels of La, so the transitions from or to them are unreliable.", "The onsets share the error of HSE06's gap. In our tests on 44 magnetic insulators of 3d metals, HSE06 missed the measured gap, mostly an edge of absorption, by 0.7 eV on average, and was usually too wide.", "Coordinates of k are in the reciprocal axes of the conventional cell.", "The remaining notes are on the crystal's structure and ground state.", "In our tests on oxides, the gap in r²SCAN with a U missed measured ones by 0.5 eV on average, and was about as often too wide as too narrow.", "r²SCAN+U can choose the wrong magnetic order, or give one to a crystal that really has none."], "values": {"refractive_index_at_long_wavelengths": 2.06, "electronic_permittivity": 4.25, "refractive_index_at_589_nm": 2.14, "refractive_index_at_589_nm_by_polarisation": {"across c": 2.07, "along c": 2.28}, "birefringence_at_long_wavelengths": 0.178, "birefringence_at_589_nm": 0.213, "abbe_number": 16, "onset_of_direct_absorption_at_1_per_μm_eV": 3.22, "onset_above_band_gap_eV": 0.12, "onset_of_direct_absorption_at_10_per_μm_eV": 3.22, "direct_absorption_at_589_nm_per_μm": 0, "efficiency_of_an_ideal_solar_cell_0.5_μm_thick_by_direct_absorption_percent": 2.6}, "structure": {"origin_choice": 2, "cell": {"a": 7.43, "c": 6.487}, "sites": [["La", "4a", 0, 0.75, 0.125], ["Mn", "4b", 0, 0.25, 0.375], ["O", "16h", 0, 0.0747, 0.2089]], "relaxed_in": "r²SCAN+U (U = 1.7 eV on Mn)", "starting_structure": "a guess, made by putting other elements into another crystal's structure, and relaxing or resizing it with learned potentials"}, "ground_state": {"method": "r²SCAN+U", "program": "dft", "energy_above_hull_meV_per_atom": 77, "magnetic_order": "antiferromagnetic"}, "notes_on_the_results": {"notes": ["Every transition is moved up by 1.39 eV, which makes the least direct gap 3.22 eV, as in HSE06. The band gap in HSE06 is 3.10 eV, and without phonons nothing is absorbed between the two.", "The transition across r²SCAN+U's least direct gap, at a point near k = (0.32, 0.32, 0.52), is weak: its Kane energy 2|p|²/m is 0.14 eV, as a mean over polarisations (0.01 across c and 0.38 along c). No transition at that point up to 3.0 eV higher has a mean Kane energy of 1 eV. But absorption is strong just above that gap, so the transition across the least direct gap doesn't describe the edge.", "Some polarisation reaches 1 per μm at 3.22 eV, and at 3.51 eV all of them do, a spread of 0.29 eV. By axis, it is first reached at 3.51 eV across c and 3.22 eV along c.", "Up to 10 eV, the mean ε₂, smoothed by 0.1 eV, has peaks of 1.2 at 4.2 eV, 5.2 at 6.3 eV, 6.3 at 7.0 eV and 5.0 at 8.1 eV.", "Sunlight (AM1.5G) offers 1.4 mA/cm² above the band gap of 3.10 eV, of which a film 500 nm thick on a mirror, with no reflection at its front, absorbs 1.0 by direct transitions. With only the radiative loss of a perfect absorber with that gap, a film's efficiency would be 2.6%.", "The remaining notes are on the crystal's structure and ground state.", "Another structure of this formula, one built by analogy with a form of LaCrO₄, in space group P2_1/c, lies 16 meV per atom below the crystal."]}, "run_times": {"this_property": ["HSE06 single point with band energies (12 atoms, 45 k-points, bands at 6 k-points, spin-polarised): 40 s on 16 vCPUs (AMD EPYC).", "r²SCAN+U single point with independent-particle optics (12 atoms, 6×6×6 k-mesh, 123 bands, k·p interpolation between the k-points, spin-polarised): 2.2 min on 4 vCPUs (AMD EPYC).", "r²SCAN+U single point with independent-particle optics (12 atoms, 6×6×6 k-mesh, 1 k-point for the optics, 52 empty bands, spin-polarised): 76 s on 4 vCPUs (AMD EPYC).", "Together these used 25 vCPU-minutes."]}}